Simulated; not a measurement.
{"formula": "YSc2InO", "space_group": "P4/mmm", "property": "surface energy and work function", "of": {"face": "(1 0 1)", "terminations": ["YSc, with ScInO at 1.62 Å beneath it as cut", "ScInO, with YSc at 1.62 Å beneath it as cut"]}, "method": {"name": "r²SCAN on a slab", "program": "dft", "known_error": "In our r²SCAN tests, work functions were 0.2 eV too low on average and up to 0.7 (37 faces of 16 crystals), and five elements' mean surface energies within 21% of measurement; compounds' are untested."}, "notes": ["The surface stress is rough: in our test on one face of a metal, it went from 0.8 to 1.9 N/m with the mesh and the thickness.", "The cut breaks 13.7 Sc–In (3.25 Å), 13.7 Y–Sc (3.25 Å), 6.9 Sc–Sc (3.17 Å), 6.9 Y–In (3.17 Å), 3.4 Sc–O (2.24 Å) and 3.4 Y–O (2.36 Å) bonds per nm², for the two new faces together.", "The slab's two sides differ, so its energy and stress are their means, and any pair of numbers is in the order of the terminations.", "The slab is bare and stoichiometric. A learned potential (PET-OMat) chose its cut and starting positions, from which r²SCAN relaxed it, with its middle held. A reconstruction may have been missed, and no other thickness was tried."], "structure": {"cell": {"a": 4.484, "c": 4.714}, "sites": [["Y", "1a", 0, 0, 0], ["Sc", "2e", 0, 0.5, 0.5], ["In", "1c", 0.5, 0.5, 0], ["O", "1b", 0, 0, 0.5]], "relaxed_in": "r²SCAN", "starting_structure": "a calculated one from the Alexandria database", "slab": {"atoms": 25, "thickness_A": 16.2, "surface_cell": {"a": 4.48, "b": 6.51, "gamma": 90.0}}}, "values": {"mean_surface_energy_J_per_m2": 1.39, "work_function_eV": [2.91, 3.36], "mean_tensile_surface_stress_averaged_over_directions_N_per_m": 1.6, "outer_atoms_move_out_from_slab_middle_A": [{"Y": 0.19, "Sc": -0.08}, {"Sc": 0.1, "In": -0.12, "O": -0.17}]}, "ground_state": {"method": "r²SCAN", "program": "dft", "energy_above_hull_meV_per_atom": 35, "magnetic_order": "none"}, "notes_on_the_results": {"notes": ["Another cut of this face gives 1.32 J/m².", "Another cut of this face gives 1.21 J/m²."]}, "run_times": {"this_property": ["The learned potential PET-OMat, first guess at the structure, which DFT may not use (5 atoms): 11 s on 4 vCPUs (AMD EPYC).", "The learned potential PET-OMat, screening and relaxations of candidate slabs, 3 runs (at most 112 atoms): from 36 s (1 face) to 3.2 min (12 faces) on 16 vCPUs (AMD EPYC), summing to 4.5 min.", "r²SCAN relaxation in a fixed cell, 5 runs (cell with vacuum): from 34 s (15 atoms, 81 k-points, 4 steps) to 3.8 min (50 atoms, 30 k-points, 6 steps) on 16 vCPUs (Intel Xeon), summing to 8.8 min.", "r²SCAN single point, 4 runs: from 21 s (5 atoms, 2,366 k-points) to 78 s (15 atoms, 169 k-points, cell with vacuum) on 4 vCPUs (Intel Xeon), summing to 2.7 min.", "r²SCAN single point, 5 runs: from 38 s (15 atoms, 156 k-points, cell with vacuum) to 5.2 min (50 atoms, 63 k-points, cell with vacuum) on 16 vCPUs (Intel Xeon), summing to 10 min.", "Together these used 6.5 vCPU-hours.", "These runs were for 5 cuts of its faces together."]}}